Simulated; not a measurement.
{"film": "RuSi", "face": "CsCl-type RuSi(110)", "precursor": "Ru(EtCp)2", "co_reactants": ["SiH4"], "abbreviations": {"EtCpH": "1-ethylcyclopentadiene, C7H10", "EtCp": "ethylcyclopentadienyl, C7H9"}, "about": "A calculated cycle of thermal atomic layer deposition (ALD), in growth on one face of the film itself, so it says nothing of nucleation on another material. Its values are calculated, and use a measurement only where they say so. The precursor and the process may never have been tried, and volatility wasn't calculated. * marks an adsorbed species, (g) a gas and (s) a solid. Formulas show which atoms are joined, and no multiple bonds.", "caveat": "In rev-vdW-DF2's tests of this slab with Cl, CO and an adatom, a finer k-mesh than the energies' moved an energy of adsorption by up to 0.03 eV (1.5%), a wider cell (where the site was the same) by 0.02 eV (1.1%), and more held layers by 0.04 eV (2.2%), where the percentages are of those energies' mean size. The film is taken to be this form of the crystal, though it may grow in another, or be amorphous.", "series": ["Thermal ALD on CsCl-type RuSi(110) with SiH4, in which the metal's precursor changes", "Thermal ALD on CsCl-type RuSi(110) from Ru(EtCp)2, in which the co-reactant changes", "Thermal ALD from Ru(EtCp)2 and SiH4, in which the film or its face changes"], "conditions": "Ru(EtCp)2 at 10 Pa for 2 s, then SiH4 at 100 Pa for 10 s, each followed by 5 s in vacuum.", "method": {"slab": "The slab was cut from the crystal at rev-vdW-DF2's lattice (a = 2.931 Å), and is 6.3 Å thick, with its lowest 50% of atoms held and Ru and Si outermost. In rev-vdW-DF2 it had the lowest surface energy of 8 endings of 5 low-index faces that aren't polar, each in its smallest cell, at chemical potentials midway between those of the film's equilibria with its two neighbouring solids.", "dft": "Plane-wave PAW DFT in our DFT code. Each adsorbed fragment and each step was calculated alone on a slab about 11 to 14 Å wide. Learned potentials proposed poses and paths, and rev-vdW-DF2 gave the structures and the adsorbates' harmonic vibrations. r²SCAN+rVV10, optB88-vdW and RPBE are single points on those. optB88-vdW is close kin to rev-vdW-DF2, so their agreement shows little. RPBE has no dispersion, and can leave a molecule unbound on those structures, which acts as a false barrier to its landing, so its kinetics means little for bulky precursors.", "network": "The steps were listed by rule: the loss of each ligand, the scissions of small fragments, chosen transfers of H and of ligands, and the ways to volatile products. A step outside that list may be faster. A metal complex or silane that any of our cycles doses is taken only in the pose in which it lands, even where a step makes it on the face. Some have a form that is lower by 0.2 to about 2 eV, so such a step can be far too slow. A larger ligand breaks down only by the one or two routes that a rough search with the learned potential PET-MAD found easiest, and takes H in one order. That choice matters: for one Ru precursor, adding other cycles' carbon fragments cut the growth 7 to 600 times, and the precursor's own deposition thousands of times.", "rates": "Harmonic transition-state theory, on the adsorbates' own modes less a saddle's lowest, with those under 50 cm⁻¹ raised to that, and ideal gases with their full entropy. There's no tunnelling, and equivalent paths count once. Diffusion and a molecule's landing in its adsorbed state are assumed to have no barrier. An atom joins or leaves a solid, with no barrier, as a bare adatom. On a flat face a lone one usually lies well above the solid, so the last ligand may leave more easily at a real step or island. A metal atom can also do so with one of the face's O, as at a kink, and in a further run with one halogen. Either can give etching, which may or may not be real. Where DFT's layers of a compound film's own elements, or of Al or Zn, gather into islands, atoms also pass straight between those and the solids, which can speed etching as well as growth, though a step's values are a lone adatom's. Other atoms first have to leave theirs.", "simulation": "Our own mean-field rate equations, with 15 sites a nm² and nothing fitted to measurements, ran from the clean face for up to 100 cycles. Residues can go on building up for thousands, so even a growth that isn't marked as still changing may later fall, or stop. By-products never return, one with a metal, Si or B but no C or H leaves no faster than its vapour pressure in that functional allows (where it isn't also a reactant, and the calculated solids and 100 Pa of O2 can make it up; RPBE's is often many powers of ten above the others', and can give false etching), and the face keeps its structure. In a cycle, residues stay on top and block the face, and a solid that their chemical potentials favour is only noted. The precursor was also run by itself, on the steps that all its cycles on this face share, and once more with its metal's carbides, nitrides, oxides and phosphides free to grow and one atomic layer of the film within reach. Any carbon of its own can also become graphite, with no barrier, in a third such run, and in no other. In those three its own O, and its N except on a nitride, are crowded as its other fragments are. No other solid has a surface of its own, so the model can miss the growth of an oxide that ends a real window. The cycles ended sooner only where they repeated exactly, or were very slow to integrate. Any others are marked as still changing if their deposit varied by over 5% plus 0.005 atoms a nm² in the last 30, unless they swing. A swing's mean can depend on the time steps. The metal and each calculated compound of the film's two elements can grow, with no barrier to nucleation or to mixing, though a bare metal atom reaches a compound only through its pure solid, and one atomic layer of the earlier film can react in each cycle, or in the whole of a reactant's run by itself. Many windows rest on that depth. Si or B that nothing takes up stays adsorbed, so its dose limits itself by assumption. Bare foreign adatoms that are under 1e-20 a site name no solid, unless the face also holds islands of them, or bare carbon chains.", "crowding": "A fragment's binding weakens as in DFT's layers of it, or of one with the same two or more atoms other than H, and steeply beyond the densest, which a small cell can make too sharp for a large ligand. Any other, and NH3, is raised by the layer's spreading pressure times its van der Waals footprint, and if it's volatile by at most its binding. Any attraction in DFT's layers is left out, unless single atoms gather into islands. A gas with a calculated vapour pressure counts as volatile above 1e-4 Pa, a sharp switch that can itself start or stop the growth. Only this cycle's own layers lend their curves, so another cycle on this face may crowd the same fragment differently. A molecule that may lie on top of the layer takes almost no room, so one that evaporates slowly can pile up past a layer. A metal complex's saddle is raised as its reactants are, and any other by the mean of its two sides. There are no hydrogen bonds between unlike species, so NH3 and H2O are hindered too much. In 5678 of our rev-vdW-DF2 calculations of a fragment or a saddle in a layer of another, made after this rule was chosen, the mean rise was 0.52 eV, and 0.80 eV by this rule, whose mean error was 0.50 eV (77% of the rises' mean size). 40% of those layers were of O, CO, Cl or F, and 75% on pure metals. A full layer can jam, since a step's products need their whole size in it, which can give a false lack of growth. Growth can be very sensitive to those sizes: making one residue 7% smaller cut one cycle's a hundredfold, and giving fragments that differ only in H their own sizes, in place of one, moved some onsets by over 200 K, in several functionals alike. The model also assumes that H crowds only H, that bare metal atoms crowd only each other, that a co-reactant's own O, N, halogen, Si, B, Al or Zn species crowd only each other (but for O beside a halide or oxide precursor), and that all the rest crowd each other. In DFT's layers those groups do crowd each other. The assumption stands in for a real layer's defects and for reactions on top of it, so the groups' amounts can add up to more than a real face holds. One further run has a single group. Where a layer was calculated in two cells, and its lone fragment binds more strongly in the wider one than in the narrower, that gain is left out, as is any smaller repulsion."}, "checks_against_measurements": ["This model missed our pass mark against published processes (70% of each outcome right, and temperatures within 50 K, better than guessing their median and 75% in order). So did an earlier version, whose cases guided its changes. It ran at its own doses, on flat faces, and is fitted to no case, but wasn't built blind to any. Growth counted, self-limited or not, at any temperature that the paper tried, unless one foreign solid stayed favoured. The figures are rev-vdW-DF2's. Its new cases are too few for a pass. Of 6 processes that grew the metal, it grew it in 3, but all of those are just old cases with one more dose. In 6 that grew an oxide or a nitride, it grew no metal, but nothing else either. For 7 precursors, its temperatures of decomposition were a mean 219 K from the published ones (42% of the absolute temperature; +162 K with its sign), or 120 K (23%; +40 K) if their carbon can become graphite, against 85 K for guessing their median. Many of the published ones are only upper bounds, and one is disputed. On the old cases, which are no test of the changes, it grew the metal in 19 of the 24 that did (RPBE in 4, and rev-vdW-DF2 in 2 if every adsorbate crowds every other), and wrongly in 3 of the 11 that didn't. It was off by 78 K (16%; +58 K) in 18 lowest reported temperatures of growth, against 47 K for guessing, and by 267 K (50%; +255 K) in 8 of decomposition, or 126 K (24%; +37 K) with graphite, against 86 K. Temperatures outside 50 to 650 °C count as those ends, and without graphite 9 of the 15 precursors didn't decompose below 650 °C. Most of the processes that grew the metal burn the ligands of Ru, Rh or Ir, and none confirms the model's growth from a chloride, or of a silicide or an aluminide.", "Against the tabulated enthalpies of 26 whole reactions of 12 precursors (halides, carbonyls and RuO₄), for each molecule of precursor, the mean absolute error was 1.57 eV (47% of the mean size) in rev-vdW-DF2, 1.59 (47%) in r²SCAN+rVV10, 1.94 (57%) in optB88-vdW and 1.76 (52%) in RPBE. Every one was too far uphill in every method, so the methods' spread doesn't show this error. VASP repeated three of them in all but RPBE, and was a further 0.05 to 0.36 eV uphill (2% to 13% of the error). In rev-vdW-DF2, 93 differences between them of over 0.3 eV (5.1 on average) were 15% off, and 95% had the right sign. So rev-vdW-DF2 missed our pass mark (0.5 eV and 15%). For 3 that burn two precursors' ligands, the mean absolute error was 5.53 eV (8.9% of the mean size) in rev-vdW-DF2, 4.46 (7.1%) in r²SCAN+rVV10, 5.67 (9.1%) in optB88-vdW and 4.88 (7.8%) in RPBE. So rev-vdW-DF2 missed our pass mark (the same).", "Against 15 barriers of small molecules on Ru, Rh, Ir and NiAl, derived from measurements (three are those of functionals that match molecular beams, one of them RPBE), the mean absolute error was 0.41 eV (46% of the mean size) in rev-vdW-DF2, 0.50 (55%) in r²SCAN+rVV10, 0.35 (39%) in optB88-vdW and 0.16 (18%) in RPBE. On average rev-vdW-DF2 put the 7 from the gas 0.56 eV (77%) too low, the 5 splittings on the surface 0.29 eV (31%) too low and the 3 recombinations 0.28 eV (22%) too high. In rev-vdW-DF2, 29 differences between them of over 0.2 eV (0.87 on average) were 58% off, and 86% had the right sign. So rev-vdW-DF2 missed our pass mark (0.2 eV and 25%, with differences under 50% off and 85% right in sign). RPBE met it. Trends between faces are barely tested. No measured case had a halogen, a precursor or a large ligand, or was on Mo or a silicide.", "Against 9 binding energies of H, O and small molecules on Ru, Rh and Ir, derived from measurements, the mean absolute error was 0.33 eV (29% of the mean size) in rev-vdW-DF2, 0.49 (43%) in r²SCAN+rVV10, 0.33 (29%) in optB88-vdW and 0.29 (25%) in RPBE. In rev-vdW-DF2, all of them were too strong. RPBE's error is mostly that of NH₃ and two alkanes, which it binds too weakly or not at all. In rev-vdW-DF2, 7 differences between them of over 0.2 eV (0.61 on average) were 25% off, and 100% had the right sign. So rev-vdW-DF2 missed our pass mark (0.2 eV and 25%, with differences under 50% off and 85% right in sign). Trends between faces are barely tested. No measured case had a halogen, a precursor or a large ligand, or was on Mo or a compound."], "this_network": {"fragments": 58, "steps": {"with a saddle": 71, "with an estimated top": 2}, "layers": 11}, "how_steps_are_given": "Each functional's list is the reaction energy and the barrier (electronic, in eV), and log10 of the rate constant per second at 200, 300 and 400 °C. All are for the bare face, and count from reactants that lie apart, so crowding changes them. A rate is the constant times each reactant's coverage, and a landing's is for one site at its dose's pressure. The bonds and the prefactor are rev-vdW-DF2's, and the prefactor goes with the electronic barrier at 300 °C. The lists of fastest steps rank only scissions, chosen transfers and desorption, and not additions or most other reverse steps, which may be faster.", "cycle": {"simulation": "rev-vdW-DF2's at 400 °C", "outcome": "no growth of RuSi, with solid SiC favoured", "route": "A closed route for one unit of film, which doesn't run at any useful rate. It's pieced together from the commonest steps in any of that simulation's cycles, with a preference for taking up a co-reactant and for ordinary by-products.", "net": {"reaction": "Ru(EtCp)2(g) + SiH4(g) → RuSi(s) + 2 cyclo[C(CHCH3)CHCHCHCH](g) + 3 H2(g)", "electronic energy, and free energy at 200, 300 and 400 °C with each gas at 1 bar, in eV": {"rev-vdW-DF2": [1.04, -1.41, -1.85, -2.29], "r²SCAN+rVV10": [1.33, -1.12, -1.56, -2.0], "optB88-vdW": [1.17, -1.29, -1.73, -2.17], "RPBE": [0.86, -1.6, -2.03, -2.47]}, "agreement": "The functionals agree on the sign at 300 °C, where they differ by up to 0.47 eV, or 26% of its mean size.", "by_other_methods": {"about": "Enthalpy at 298 K, partly from measurement. The gases and the solid's free atoms are in each method, in Gaussians, with rev-vdW-DF2's vibrations. The atoms condense by their elements' measured enthalpies of sublimation (CRC Handbook, 2000), and a compound forms from its elements in rev-vdW-DF2. It has no spin–orbit coupling, whose lowering of a heavy atom would put deposition further downhill. No rate or simulation uses it. Against the tabulated enthalpies of 12 reductions of gaseous halides and oxides by H₂, the mean absolute error was 0.46 eV (20% of the mean size) in ωB97M-V, 0.55 (23%) in ωB97M(2) and 0.35 (15%) in CCSD(T). So ωB97M-V missed our pass mark (0.5 eV and 15%). On the 26 reactions by which the slabs' methods were checked, the mean absolute error was 0.72 eV (21% of the mean size) in ωB97M-V, 0.85 (25%) in ωB97M(2) and 0.32 (9.4%) in CCSD(T). On the 3 that burn ligands, the mean absolute error was 1.68 eV (2.7% of the mean size) in ωB97M-V, 1.68 (2.7%) in ωB97M(2) and 0.32 (2.1%) in CCSD(T) (on the 1 that gave a value). No scored case had Rh or Ir.", "enthalpy_at_25_°C_eV": {"CCSD(T)": 1.29, "ωB97M-V": 1.18, "ωB97M(2)": 1.87}}}, "doses": [{"dose": "Ru(EtCp)2", "sum": "Ru(EtCp)2(g) + Si* → RuSi(s) + 2 cyclo[C(CHCH3)CHCHCHCH](g) + H2(g)", "steps": [{"step": "Ru(EtCp)2(g) → Ru(EtCp)2*", "rev-vdW-DF2": [-0.9, 0.0, 3.7, 3.6, 3.6], "r²SCAN+rVV10": [-1.07, 0.0, 3.7, 3.6, 3.6], "optB88-vdW": [-1.03, 0.0, 3.7, 3.6, 3.6], "RPBE": [0.54, 0.54, -7.1, -5.9, -5.0]}, {"step": "Ru(EtCp)2* → Ru(cyclo[C(CHCH3)CHCHCHCH])(EtCp)* + H*", "rev-vdW-DF2": [0.26, 0.84, 4.8, 6.1, 7.0], "r²SCAN+rVV10": [0.27, 0.87, 4.5, 5.8, 6.8], "optB88-vdW": [0.39, 0.94, 3.6, 5.2, 6.2], "RPBE": [1.62, 1.62, -2.6, 0.1, 2.0], "bonds_at_the_saddle": "C–H 1.72 Å", "log10_prefactor": 13.4}, {"step": "Ru(cyclo[C(CHCH3)CHCHCHCH])(EtCp)* → Ru(EtCp)* + cyclo[C(CHCH3)CHCHCHCH]*", "rev-vdW-DF2": [-0.86, 0.19, 10.8, 11.2, 11.5], "r²SCAN+rVV10": [-0.87, 0.25, 10.2, 10.8, 11.1], "optB88-vdW": [-0.84, 0.15, 11.3, 11.7, 11.9], "RPBE": [-1.28, 0.05, 12.3, 12.5, 12.6], "bonds_at_the_saddle": "Ru–C 2.90 Å", "log10_prefactor": 13.0}, {"step": "Ru(EtCp)* → Ru(cyclo[C(CHCH3)CHCHCHCH])* + H*", "rev-vdW-DF2": [0.49, 1.09, 2.7, 4.5, 5.7], "r²SCAN+rVV10": [0.53, 1.19, 1.7, 3.6, 5.0], "optB88-vdW": [0.59, 1.11, 2.5, 4.3, 5.6], "RPBE": [0.88, 1.28, 0.7, 2.8, 4.3], "bonds_at_the_saddle": "C–H 1.94 Å", "log10_prefactor": 14.1}, {"step": "Ru(cyclo[C(CHCH3)CHCHCHCH])* → Ru* + cyclo[C(CHCH3)CHCHCHCH]*", "rev-vdW-DF2": [1.42, 2.03, -7.8, -4.1, -1.5], "r²SCAN+rVV10": [1.38, 2.04, -8.0, -4.2, -1.6], "optB88-vdW": [1.38, 1.94, -6.9, -3.4, -0.9], "RPBE": [1.5, 2.21, -9.8, -5.7, -2.9], "bonds_at_the_saddle": "Ru–C 2.86 Å", "log10_prefactor": 13.7}, {"step": "cyclo[C(CHCH3)CHCHCHCH]* → cyclo[C(CHCH3)CHCHCHCH](g)", "times": "2", "rev-vdW-DF2": [1.72, 1.72, 0.8, 3.8, 5.9], "r²SCAN+rVV10": [1.85, 1.85, -0.6, 2.7, 5.0], "optB88-vdW": [1.61, 1.61, 2.0, 4.8, 6.7], "RPBE": [0.13, 0.13, 13.0, 13.1, 13.1], "log10_prefactor": 18.9}, {"step": "2 H* → H2*", "rev-vdW-DF2": [0.1, 0.2, 10.9, 11.2, 11.5], "r²SCAN+rVV10": [0.07, 0.17, 11.2, 11.5, 11.7], "optB88-vdW": [0.12, 0.24, 10.4, 10.8, 11.2], "RPBE": [0.05, 0.16, 11.3, 11.6, 11.8], "bonds_at_the_saddle": "H–H 1.32 Å", "log10_prefactor": 12.9}, {"step": "H2* → H2(g)", "rev-vdW-DF2": [0.35, 0.35, 11.5, 12.1, 12.4], "r²SCAN+rVV10": [10.1, 10.9, 11.4], "optB88-vdW": [0.26, 0.26, 12.5, 12.8, 13.1], "RPBE": [0.13, 0.13, 13.0, 13.1, 13.1], "log10_prefactor": 15.1}, {"step": "Ru* → Ru(s)", "reaction_energy_eV": {"rev-vdW-DF2": -1.86, "r²SCAN+rVV10": -1.65, "optB88-vdW": -1.77, "RPBE": -1.63}}, {"step": "2 Ru(s) + Si* → Ru2Si(s)", "times": "1/2", "reaction_energy_eV": {"rev-vdW-DF2": -1.21, "r²SCAN+rVV10": -1.47, "optB88-vdW": -1.15, "RPBE": -1.4}}, {"step": "Ru2Si(s) + Si* → 2 RuSi(s)", "times": "1/2", "reaction_energy_eV": {"rev-vdW-DF2": -1.4, "r²SCAN+rVV10": -1.69, "optB88-vdW": -1.25, "RPBE": -1.55}}]}, {"dose": "SiH4", "sum": "SiH4(g) → 2 H2(g) + Si*", "steps": [{"step": "SiH4(g) → SiH4*", "rev-vdW-DF2": [-1.57, 0.0, 5.2, 5.1, 5.1], "r²SCAN+rVV10": [-1.78, 0.0, 5.2, 5.1, 5.1], "optB88-vdW": [-1.37, 0.0, 5.2, 5.1, 5.1], "RPBE": [-0.94, 0.0, 5.2, 5.1, 5.1]}, {"step": "SiH4* → SiH3* + H*, with no saddle by assumption", "note": "Many starts of SiH4* fell apart as they relaxed on the learned potential PET-MAD, so the simulation lets it split and rejoin with no saddle, beside any path that has one. DFT didn't test that.", "reaction_energy_eV": {"rev-vdW-DF2": 0.0, "r²SCAN+rVV10": 0.05, "optB88-vdW": -0.03, "RPBE": 0.03}}, {"step": "SiH3* → SiH2* + H*", "rev-vdW-DF2": [0.3, 0.61, 7.8, 8.9, 9.6], "r²SCAN+rVV10": [0.36, 0.72, 6.7, 7.9, 8.8], "optB88-vdW": [0.3, 0.64, 7.5, 8.6, 9.4], "RPBE": [0.33, 0.67, 7.2, 8.4, 9.2], "bonds_at_the_saddle": "Si–H 3.53 Å", "log10_prefactor": 14.2}, {"step": "SiH2* → SiH* + H*", "rev-vdW-DF2": [0.11, 0.44, 9.3, 10.0, 10.5], "r²SCAN+rVV10": [0.06, 0.43, 9.4, 10.1, 10.6], "optB88-vdW": [0.2, 0.55, 8.2, 9.1, 9.7], "RPBE": [0.21, 0.57, 8.0, 9.0, 9.6], "bonds_at_the_saddle": "Si–H 3.46 Å", "log10_prefactor": 13.9}, {"step": "SiH* → Si* + H*", "rev-vdW-DF2": [0.17, 0.42, 9.6, 10.3, 10.8], "r²SCAN+rVV10": [0.28, 0.58, 8.0, 9.0, 9.7], "optB88-vdW": [0.19, 0.46, 9.2, 9.9, 10.5], "RPBE": [0.26, 0.51, 8.6, 9.5, 10.1], "bonds_at_the_saddle": "Si–H 2.82 Å", "log10_prefactor": 14.0}, {"step": "2 H* → H2*", "times": "2", "values": "as above"}, {"step": "H2* → H2(g)", "times": "2", "values": "as above"}]}]}, "competing_reactions": {"fastest_steps_of_each_reactant_and_ligand": {"Ru(EtCp)2*": [{"step": "Ru(EtCp)2* → Ru(EtCp)2(g)", "rev-vdW-DF2": [0.9, 0.9, 8.4, 10.0, 11.0], "r²SCAN+rVV10": [1.07, 1.07, 6.7, 8.5, 9.8], "optB88-vdW": [1.03, 1.03, 7.1, 8.9, 10.1], "RPBE": [-0.54, 0.0, 13.0, 13.1, 13.1], "log10_prefactor": 17.9}, {"step": "Ru(EtCp)2* + H* → Ru(EtCp)* + EtCpH*", "note": "Its top isn't a converged saddle, but is held where a learned potential's was.", "rev-vdW-DF2": [-1.05, 7.2, 8.0, 8.7], "r²SCAN+rVV10": [-1.1, 0.58, 6.1, 7.2, 7.9], "optB88-vdW": [-0.94, 0.41, 7.9, 8.6, 9.2], "RPBE": [-0.2, 0.36, 8.5, 9.1, 9.6], "log10_prefactor": 12.2}, {"step": "Ru(EtCp)2* → Ru(cyclo[C(CHCH3)CHCHCHCH])(EtCp)* + H*", "values": "as above"}], "SiH4*": [{"step": "SiH4* → SiH3* + H*, with no saddle by assumption", "values": "as above"}, {"step": "SiH4* → SiH3* + H*", "rev-vdW-DF2": [0.0, 0.35, 10.1, 10.7, 11.2], "r²SCAN+rVV10": [0.05, 0.44, 9.2, 9.9, 10.5], "optB88-vdW": [-0.03, 0.36, 10.1, 10.7, 11.2], "RPBE": [0.03, 0.41, 9.6, 10.3, 10.8], "bonds_at_the_saddle": "Si–H 3.26 Å", "log10_prefactor": 13.9}, {"step": "SiH4* → SiH4(g)", "rev-vdW-DF2": [1.57, 1.57, -0.4, 2.4, 4.4], "r²SCAN+rVV10": [1.78, 1.78, -2.7, 0.5, 2.8], "optB88-vdW": [1.37, 1.37, 1.7, 4.2, 5.9], "RPBE": [0.94, 0.94, 6.3, 7.9, 9.1], "log10_prefactor": 16.2}], "(EtCp)*": [{"step": "(EtCp)* → cyclo[C(CHCH3)CHCHCHCH]* + H*", "rev-vdW-DF2": [0.29, 0.56, 8.8, 9.7, 10.3], "r²SCAN+rVV10": [0.32, 0.62, 8.3, 9.2, 9.9], "optB88-vdW": [0.29, 0.56, 8.9, 9.7, 10.3], "RPBE": [0.25, 0.57, 8.8, 9.6, 10.2], "bonds_at_the_saddle": "C–H 1.67 Å", "log10_prefactor": 14.6}]}, "the_precursor_alone": {"about": "One dose and purge of the precursor on the clean face at 400 °C, in rev-vdW-DF2's simulation.", "gases_given_off_less_taken_up_per_nm2": {"H2(g)": 2.1, "Ru(EtCp)2(g)": -0.72, "cyclo[C(CHCH3)CHCHCHCH](g)": 0.065}, "left_on_each_nm2": {"Ru(cyclo[C(CHCH3)CHCHCHCH])*": 0.6, "cyclo[C(CCH2)CCHCHCH]*": 0.59, "C*": 0.14, "C2*": 0.12, "CCHCHCHC*": 0.1, "cyclo[CCCHCHCH]*": 0.076}, "one_of_its_routes": "Ru(EtCp)2(g) → Ru(cyclo[C(CHCH3)CHCHCHCH])* + cyclo[C(CCH2)CCHCHCH]* + 5/2 H2(g)", "steps": [{"step": "Ru(EtCp)2(g) → Ru(EtCp)2*", "values": "as above"}, {"step": "Ru(EtCp)2* → Ru(cyclo[C(CHCH3)CHCHCHCH])(EtCp)* + H*", "values": "as above"}, {"step": "Ru(cyclo[C(CHCH3)CHCHCHCH])(EtCp)* → Ru(EtCp)* + cyclo[C(CHCH3)CHCHCHCH]*", "values": "as above"}, {"step": "Ru(EtCp)* → Ru(cyclo[C(CHCH3)CHCHCHCH])* + H*", "values": "as above"}, {"step": "cyclo[C(CHCH3)CHCHCHCH]* → cyclo[C(CHCH2)CHCHCHCH]* + H*", "rev-vdW-DF2": [0.15, 0.83, 5.1, 6.4, 7.4], "r²SCAN+rVV10": [0.16, 0.86, 4.8, 6.2, 7.1], "optB88-vdW": [0.2, 0.91, 4.2, 5.7, 6.7], "RPBE": [0.44, 1.08, 2.4, 4.2, 5.5], "bonds_at_the_saddle": "C–H 1.68 Å", "log10_prefactor": 13.7}, {"step": "cyclo[C(CHCH2)CHCHCHCH]* → cyclo[C(CCH2)CHCHCHCH]* + H*", "rev-vdW-DF2": [0.42, 1.26, 1.3, 3.4, 4.9], "r²SCAN+rVV10": [0.32, 1.33, 0.6, 2.8, 4.4], "optB88-vdW": [0.56, 1.44, -0.6, 1.8, 3.5], "RPBE": [0.7, 1.46, -0.8, 1.6, 3.4], "bonds_at_the_saddle": "C–H 1.74 Å", "log10_prefactor": 14.5}, {"step": "cyclo[C(CCH2)CHCHCHCH]* → cyclo[C(CCH2)CCHCHCH]* + H*", "rev-vdW-DF2": [-0.07, 0.93, 5.1, 6.7, 7.8], "r²SCAN+rVV10": [-0.1, 1.05, 3.9, 5.7, 6.9], "optB88-vdW": [-0.15, 0.91, 5.4, 6.9, 8.0], "RPBE": [-0.15, 0.79, 6.6, 7.9, 8.8], "bonds_at_the_saddle": "C–H 1.67 Å", "log10_prefactor": 14.9}, {"step": "2 H* → H2*", "times": "5/2", "values": "as above"}, {"step": "H2* → H2(g)", "times": "5/2", "values": "as above"}]}, "by_thermodynamics": {"about": "Each reactant's most favourable overall reaction by itself or with the film, whatever its rate, among the calculated solids and this network's gases, by rev-vdW-DF2's free energy at 300 °C.", "Ru(EtCp)2": {"reaction": "Ru(EtCp)2(g) → Ru(s) + 19/2 C(s) + 9/2 CH4(g)", "electronic energy, and free energy at 200, 300 and 400 °C with each gas at 1 bar, in eV": {"rev-vdW-DF2": [-4.77, -7.06, -7.48, -7.89], "r²SCAN+rVV10": [-4.83, -7.13, -7.55, -7.95], "optB88-vdW": [-4.96, -7.26, -7.68, -8.08], "RPBE": [-3.83, -6.12, -6.54, -6.95]}, "agreement": "The functionals agree on the sign at 300 °C, where they differ by up to 1.14 eV, or 16% of its mean size."}, "SiH4": {"reaction": "2 RuSi(s) + SiH4(g) → Ru2Si3(s) + 2 H2(g)", "electronic energy, and free energy at 200, 300 and 400 °C with each gas at 1 bar, in eV": {"rev-vdW-DF2": [-0.82, -1.31, -1.4, -1.49], "r²SCAN+rVV10": [-0.67, -1.16, -1.25, -1.34], "optB88-vdW": [-0.82, -1.3, -1.39, -1.49], "RPBE": [-0.56, -1.05, -1.14, -1.23]}, "agreement": "The functionals agree on the sign at 300 °C, where they differ by up to 0.26 eV, or 20% of its mean size."}}, "decomposition_in_the_gas": {"method": "Single points in Gaussian bases in our DFT code, on PBE0-D3(BJ) structures, for the single steps that a search with the learned potential OrbMol-v2 found likeliest. Saddles have transition-state theory's rates, and bonds that break without one a ceiling, from rejoining at every collision. The rates are for 10 Pa of the vapour in 100 Pa of N2, and are forward ones alone, so less is lost where the products rejoin. Surfaces, chains and routes of several steps aren't counted, and can be far faster. Against 5 measured rates of silanes' and aluminium alkyls' eliminations at high pressure, the rates were off by a mean factor of 18.1 in ωB97M-V, 19.8 in PBE0-D3(BJ) and 86.0 in r²SCAN-D4. As free-energy barriers, in ωB97M-V, 8 differences between them of over 0.2 eV (0.68 on average) were 29% off, and 100% had the right sign. So ωB97M-V missed our pass mark (tenfold, with differences under 50% off and 85% right in sign). No transition metal's rate was checked, nor the slowing at low pressure. These rates aren't in the simulation.", "Ru(EtCp)2": {"fastest_at_400_°C": "Ru(EtCp)2 → Ru(cyclo[C(CH2)CHCHCHCH])(EtCp) + CH3", "log10 of a ceiling on the calculated channels' forward rate per second at 200, 300 and 400 °C": {"ωB97M-V": [-18.3, -11.7, -7.0], "PBE0-D3(BJ)": [-16.8, -10.4, -5.9], "r²SCAN-D4": [-13.3, -7.5, -3.5], "ωB97M(2)": [-18.6, -11.9, -7.2], "CCSD(T)": [-17.8, -11.2, -6.6]}}, "SiH4": {"fastest_at_400_°C": "SiH4 → SiH2 + H2", "doubts": ["This molecule is one of the check's. At 837 °C and high pressure, ωB97M-V's rate for single molecules is 7.4 times too slow."], "log10 of the calculated channels' forward rate per second at 200, 300 and 400 °C": {"ωB97M-V": [-13.9, -9.4, -6.3], "PBE0-D3(BJ)": [-14.8, -10.2, -6.9], "r²SCAN-D4": [-15.2, -10.5, -7.2], "ωB97M(2)": [-14.9, -10.2, -7.0], "CCSD(T)": [-14.4, -9.8, -6.7]}}}}, "simulated_growth": {"about": "Simulated every 25 °C. Growth is the metal's atoms a nm² in the last cycle, and counts from 0.15. It's unlimited, as in chemical vapour deposition, if it's over 30 or if a dose of the precursor by itself still deposits over a quarter as much after 200 to 1,900 s of it, on the shared steps, which lack any traps or routes that this cycle's add. That deposit may then still be changing, by tenfold or more. What one reactant deposits otherwise is named at about that share, and etching is a net loss of the metal. Such rates assume an endless supply of gas. Self-limited growth needn't be saturated, since the cycle may clear the residues that stop a reactant by itself. A window is where growth is self-limited, the metal's share of the deposit is within 9 at.% of the film's, the precursor doesn't go on depositing with its residues, and no foreign solid is named. One is named only if it's favoured at the end of every dose (in unlimited growth, of the precursor's), among the elements and the incomplete set of compounds, nearly all binary, that were calculated. The face also has to hold over one atom a nm² of each of its foreign elements, even if only in whole ligands, so a solid may be favoured within a window too. Of several, the one that gains most for each of its atoms is named, though another may be more stable. All four functionals put every checked deposition from a halide, a carbonyl or RuO4 too far uphill, by about half of its enthalpy's mean size, so a lack of growth, or etching, may be false even where they agree.", "doubt": "Any metal from the precursor by itself grows at this compound face's rates, though it would soon cover the face, so such growth may be false. The precursor's carbon has no sink in the model's main runs, so any that stays shuts the face, and limits the growth by assumption. A lack of deposition by the precursor alone, or a window's upper end, is therefore no sign that it's stable. In the other limit, if its carbon can also become graphite with no barrier, which may be too easy, the precursor alone first goes on depositing at 400 °C in rev-vdW-DF2. Only bare C atoms and chains become graphite, so any other fragments can jam the face, and delay that by over 100 K.", "rev-vdW-DF2": {"outcomes": {"50 °C": "no growth of RuSi", "75 to 650 °C": "no growth of RuSi, with solid SiC favoured"}, "°C": [100, 150, 200, 250, 300, 350, 400], "Ru in a cycle": [0, 0, 0, 0, 0, 0, 0], "Si in a cycle": [0, 0, 0, 0, 0, 0, 0], "Ru from the precursor alone, with no sink for its carbon": [0, 0, 0, 0, 0, 0.011, 0.0063], "Ru from the precursor alone, if its residues can form solids, and its carbon graphite, with no barrier": [0, 0, 0, 0, 0, 0.014, 0.2], "still_changing_in_the_last_cycle": "350 °C", "C left in broken ligands by its first dose": [9.8, 12, 12, 12, 11, 11, 9.6], "at_400_°C_where_the_cycles_give_no_growth": {"left_on_each_nm2": {"Si*": 15, "C2*": 2.0, "cyclo[CCCHCHCH]*": 0.61, "cyclo[C(CCH2)CCHCHCH]*": 0.56}, "most_limiting_step": "Ru(EtCp)2* → Ru(cyclo[C(CHCH3)CHCHCHCH])(EtCp)* + H*, in the dose and purge of Ru(EtCp)2. Its barrier on the bare face is 0.84 eV. Made ten times faster both ways, it raises the growth a few cycles later from 0.00017 to 0.0014, the most of 17 tried that pile up no residue. Over the last 20 of 200 more cycles the mean growth is 0.0026 with that haste, and 5.4e-05 without."}}, "r²SCAN+rVV10": {"outcomes": {"50 °C": "no growth of RuSi", "75 to 600 °C": "no growth of RuSi, with solid SiC favoured", "625 to 650 °C": "no growth of RuSi, with solid C favoured"}, "°C": [100, 150, 200, 250, 300, 350, 400], "Ru in a cycle": [0, 0, 0, 0, 0, 0, 0], "Si in a cycle": [0, 0, 0, 0, 0, 0.0061, 0], "Ru from the precursor alone, with no sink for its carbon": [0, 0, 0, 0, 0, 0.0098, 0.013], "Ru from the precursor alone, if its residues can form solids, and its carbon graphite, with no barrier": [0, 0, 0, 0, 0, 0.011, 0.065], "still_changing_in_the_last_cycle": "350 and 500 °C", "C left in broken ligands by its first dose": [8.5, 9.8, 15, 15, 15, 14, 14], "at_400_°C_where_the_cycles_give_no_growth": {"left_on_each_nm2": {"Si*": 15, "cyclo[C(CCH2)CCHCHCH]*": 1.6, "cyclo[CCCHCHCH]*": 0.35, "C2*": 0.32}, "most_limiting_step": "Ru(EtCp)2* → Ru(cyclo[C(CHCH3)CHCHCHCH])(EtCp)* + H*, in the dose and purge of Ru(EtCp)2. Its barrier on the bare face is 0.87 eV. Made ten times faster both ways, it raises the growth a few cycles later from 0.0017 to 0.0072, the most of 13 tried that pile up no residue. Over the last 20 of 200 more cycles the mean growth is 0.0058 with that haste, and 0.0013 without."}}, "optB88-vdW": {"outcomes": {"50 °C": "no growth of RuSi", "75 to 450 °C": "no growth of RuSi, with solid SiC favoured", "475 °C": "no growth of RuSi, with solid C favoured", "500 to 650 °C": "self-limited growth, off the film's composition, with solid C favoured"}, "°C": [100, 150, 200, 250, 300, 350, 400], "Ru in a cycle": [0, 0, 0, 0, 0.0086, 0, 0.0052], "Si in a cycle": [0, 0, 0, 0, 0.013, 0.0074, 0.0077], "Ru from the precursor alone, with no sink for its carbon": [0, 0, 0, 0, 0, 0.023, 0.017], "Ru from the precursor alone, if its residues can form solids, and its carbon graphite, with no barrier": [0, 0, 0, 0, 0, 0.042, 0.62], "still_changing_in_the_last_cycle": "325 to 350 and 425 to 450 °C", "C left in broken ligands by its first dose": [8.5, 10, 11, 12, 11, 10, 6.9], "at_400_°C_where_the_cycles_give_no_growth": {"left_on_each_nm2": {"Si*": 14, "C2*": 1.5, "cyclo[C(CCH2)CCHCHCH]*": 0.88, "cyclo[CCCHCHCH]*": 0.54}, "most_limiting_step": "Ru(EtCp)2* → Ru(cyclo[C(CHCH3)CHCHCHCH])(EtCp)* + H*, in the dose and purge of Ru(EtCp)2. Its barrier on the bare face is 0.94 eV. Made ten times faster both ways, it raises the growth a few cycles later from 0.0048 to 0.028, the most of 18 tried that pile up no residue. Over the last 20 of 200 more cycles the mean growth is 0.037 with that haste, and 0.00053 without."}}, "RPBE": {"outcomes": {"50 to 650 °C": "no growth of RuSi"}, "°C": [100, 150, 200, 250, 300, 350, 400], "Ru in a cycle": [0, 0, 0, 0, 0, 0, 0], "Si in a cycle": [0, 0, 0, 0, 0, 0, 0], "Ru from the precursor alone, with no sink for its carbon": [0, 0, 0, 0, 0, 0, 0], "Ru from the precursor alone, if its residues can form solids, and its carbon graphite, with no barrier": [0, 0, 0, 0, 0, 0, 0], "C left in broken ligands by its first dose": [0, 0, 0, 0, 0, 0, 0], "at_400_°C_where_the_cycles_give_no_growth": {"left_on_each_nm2": {"Si*": 14}}}, "rev-vdW-DF2, if every adsorbate crowds every other": {"50 to 150 °C": "no growth of RuSi", "175 to 225 °C": "no growth of RuSi, with solid SiC favoured", "250 °C": "no growth of RuSi, with solid C favoured", "275 °C": "no growth of RuSi, with solid SiC favoured", "300 to 350 °C": "no growth of RuSi, with solid C favoured", "375 to 650 °C": "no growth of RuSi"}}, "one_simulated_cycle": {"about": "Cycle 100 of rev-vdW-DF2's simulation at 400 °C, on each nm². Only the largest amounts are given.", "doses": [{"dose": "Ru(EtCp)2", "gases_given_off_less_taken_up": {}, "left_after_its_purge": {"Si*": 15, "C2*": 2.0, "cyclo[CCCHCHCH]*": 0.61, "cyclo[C(CCH2)CCHCHCH]*": 0.56, "CCHCHCHC*": 0.52}, "change_in_solids": {}}, {"dose": "SiH4", "gases_given_off_less_taken_up": {}, "left_after_its_purge": {"Si*": 15, "C2*": 2.0, "cyclo[CCCHCHCH]*": 0.61, "cyclo[C(CCH2)CCHCHCH]*": 0.56, "CCHCHCHC*": 0.52}, "change_in_solids": {}}]}, "simulated_window_up_to_400_°C": {"rev-vdW-DF2": "none", "r²SCAN+rVV10": "none", "optB88-vdW": "none", "RPBE": "none", "agreement": "No functional has one.", "rev-vdW-DF2, if every adsorbate crowds every other": "none"}}